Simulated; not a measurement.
{"subject": "Diffusion of Li along the coincidence interface of Cu(111) with Ru(0001)", "series": ["Solutes and the host's own atoms diffusing along the coincidence interface of Cu(111) with Ru(0001), in which the moving element changes", "Diffusion of Li along interfaces of Cu (fcc), in which the liner or cap changes"], "method": "Plane-wave PAW r²SCAN, at a cutoff of 450 eV, with no spin–orbit coupling, zero-point energy, tunnelling or entropy. The periodic cell has 417 sites and one defect, 15.8 Å from its images. Its size is fixed, as are the atoms at its second interface, 14.7 Å away through the Cu and 8.7 Å on the other side. The perfect crystal's cell has 108 sites, and meshes that are about as dense. A learned potential proposed the defect's forms and the hops between them, some of several atoms at once, from 4.5 Å into the Cu, where heights are negative, to 1.0 Å beyond the interface. The guest wasn't tried on the sites of the Ru or inside that, where it may lie lower. An optimiser of ours then relaxed on r²SCAN's forces the forms that might be lowest, and the forms and saddles of the lowest routes, aiming at 0.03 eV/Å, on 2 k-points and with a Gaussian smearing of 0.25 eV. Those runs had no spin. It passed by those of the host's hops that the potential, corrected by the case's DFT results, put about 0.3 eV or more under their route's top. Hops in which atoms pass from site to site in a ring round the cell were left out. Each relaxed hop was traced from end to end, in steps that move no atom by more than about 1 Å, so a short one may have no points but its ends and its top. No frequencies were calculated. Each energy is a single point on 12 k-points, with a search for lower electronic states, extrapolated from a smearing of 0.15 eV. There the program solves a few k-points and interpolates to the rest, and the search's trials take a coarser mesh. The other methods are such single points on r²SCAN's deciding structures, on 12 k-points, scaled to their own volume of Cu: PBEsol (360 eV, lengths × 0.9964) and RPBE (360 eV, lengths × 1.0269). Lengths, charges and moments are r²SCAN's. A route is a chain of hops that carries Li on without end, at least partly along the named direction, and its migration barrier is its highest point over that defect's lowest form. A guest and its vacancy or extra atom travel together, within about half the cell's width, so routes on which they part are left out. Each activation energy counts from the lowest state in its own cell, so where the interface binds the mover it can have a higher one than the crystal and still carry more. An activation energy adds the cost of forming that defect from the lowest state of Li in the same cell, with the host's atoms taken from or given to the perfect crystal.", "known_errors": "In random cases without a gap, a second search, twice as hard and on another potential, changed the easiest direction's value by 0.03 eV on average (2% of the mean value), and by over 0.1 eV in 4 of 32, and the other direction's by 0.02 eV on average (1% of the mean value), and by over 0.1 eV in 3 of 32. In tests, mostly of metals' grain boundaries, a new search in a cell of about twice the area changed the easiest direction's value by 0.15 eV on average (8% of the mean value), and by over 0.1 eV in 7 of 12, and the other direction's by 0.13 eV on average (6% of the mean value), and by over 0.1 eV in 3 of 11. One ordered boundary or interface at 0 K isn't a real one, which is more disordered and has many routes.", "lab_check": "This sort missed its lab check, of activation energies along wires' interfaces. Differences between liners or caps were off by 0.39 eV, or 128% of their measured size. Real liners and caps are often amorphous, and ours are crystals.", "clean_interface": {"method": "r²SCAN", "surface_cells_of_wire_and_partner": [13, 12], "angle_between_their_shortest_lattice_vectors_deg": 16.1, "wire_strain_percent": 0, "partner_principal_strains_percent": [-2.7, -2.7], "wire_thickness_A": 14.7, "partner_thickness_A": 8.7, "wire_atoms_in_a_full_layer": 13, "wire_atoms_added_at_the_interface": 0, "wires_outer_layers": [{"atoms": 13, "spacing_from_the_partners_first_layer_A": 2.29}], "pairs_across_the_interface": {"Cu-Ru": {"shortest_A": 2.47, "within_3.34_A": {"pairs_per_nm2": 58.4, "mean_A": 2.85}}}, "work_of_separation_J_m2": 3.27, "work_of_parting_one_layer_within_the_wire_J_m2": 3.22, "found_by": "learned potentials' searches over translations and the number of the wire's atoms, with the lowest forms relaxed in r²SCAN. The orientation and termination were chosen, and the interface was kept sharp."}, "doubts": ["This cell has three times the area of our usual one for this interface, in which a defect can join its own image, so other movers' values in that one aren't strictly comparable."], "in_the_perfect_crystal": [{"defect": "Li on a site", "searched": {"PET-MAD": {"starts": 5, "forms": 1}, "r²SCAN": {"forms": 1}}, "forms": [{"form": "A", "Li": {"neighbours_A": {"Cu": [2.54, 2.54, 2.54, 2.54, 2.54, 2.54, 2.54, 2.54, 2.54, 2.54, 2.54, 2.54]}, "next_atom_beyond_those_A": 3.56, "Voronoi_volume_A3": 11.6, "from_the_nearest_Cu_site_A": 0.0, "Bader_charge_e": 0.84}, "over_the_lowest_form_eV": {"r²SCAN": 0.0}}], "lowest_form_over_the_lowest_state_of_Li_here_eV": {"r²SCAN": 0.0, "PBEsol": 0.0, "RPBE": 0.0}}, {"defect": "Li in place of Cu, with one Cu vacancy", "searched": {"PET-MAD": {"starts": 20, "forms": 9, "paths": 26}, "r²SCAN": {"forms": 9, "paths": 2, "further_tops_looked_at": 8}}, "forms": [{"form": "A", "Li": {"neighbours_A": {"Cu": [2.5, 2.5, 2.5, 2.5, 2.53, 2.53, 2.59, 2.59, 2.59, 2.59, 2.65]}, "next_atom_beyond_those_A": 3.43, "Voronoi_volume_A3": 12.8, "from_the_nearest_Cu_site_A": 0.14, "Bader_charge_e": 0.84}, "emptiest_Cu_site_before_it_was_emptied": {"neighbours_A": {"Cu": [2.53, 2.53, 2.53, 2.53, 2.53, 2.53, 2.53, 2.53, 2.53, 2.53, 2.53, 2.53]}, "next_atom_beyond_those_A": 3.58, "Voronoi_volume_A3": 11.4}, "nearest_atom_to_that_site_now_A": 2.39, "Li_to_that_A": 2.39, "over_the_lowest_form_eV": {"r²SCAN": 0.0}}, {"form": "B", "Li": {"neighbours_A": {"Cu": [2.53, 2.53, 2.53, 2.53, 2.54, 2.54, 2.54, 2.54, 2.54, 2.54, 2.55, 2.56]}, "next_atom_beyond_those_A": 3.55, "Voronoi_volume_A3": 11.6, "from_the_nearest_Cu_site_A": 0.02, "Bader_charge_e": 0.84}, "emptiest_Cu_site_before_it_was_emptied": {"neighbours_A": {"Cu": [2.53, 2.53, 2.53, 2.53, 2.53, 2.53, 2.53, 2.53, 2.53, 2.53, 2.53, 2.53]}, "next_atom_beyond_those_A": 3.58, "Voronoi_volume_A3": 11.4}, "nearest_atom_to_that_site_now_A": 2.48, "Li_to_that_A": 5.04, "over_the_lowest_form_eV": {"r²SCAN": 0.02}}, {"form": "C", "Li": {"neighbours_A": {"Cu": [2.54, 2.54, 2.54, 2.54, 2.54, 2.54, 2.54, 2.54, 2.54, 2.54, 2.54, 2.54]}, "next_atom_beyond_those_A": 3.56, "Voronoi_volume_A3": 11.6, "from_the_nearest_Cu_site_A": 0.01, "Bader_charge_e": 0.84}, "emptiest_Cu_site_before_it_was_emptied": {"neighbours_A": {"Cu": [2.53, 2.53, 2.53, 2.53, 2.53, 2.53, 2.53, 2.53, 2.53, 2.53, 2.53, 2.53]}, "next_atom_beyond_those_A": 3.58, "Voronoi_volume_A3": 11.4}, "nearest_atom_to_that_site_now_A": 2.5, "Li_to_that_A": 6.19, "over_the_lowest_form_eV": {"r²SCAN": 0.04}}, {"form": "D", "Li": {"neighbours_A": {"Cu": [2.53, 2.53, 2.54, 2.54, 2.54, 2.54, 2.54, 2.54, 2.54, 2.55, 2.55, 2.55]}, "next_atom_beyond_those_A": 3.55, "Voronoi_volume_A3": 11.6, "from_the_nearest_Cu_site_A": 0.01, "Bader_charge_e": 0.84}, "emptiest_Cu_site_before_it_was_emptied": {"neighbours_A": {"Cu": [2.53, 2.53, 2.53, 2.53, 2.53, 2.53, 2.53, 2.53, 2.53, 2.53, 2.53, 2.53]}, "next_atom_beyond_those_A": 3.58, "Voronoi_volume_A3": 11.4}, "nearest_atom_to_that_site_now_A": 2.49, "Li_to_that_A": 4.37, "over_the_lowest_form_eV": {"r²SCAN": 0.04}}], "lowest_form_over_the_lowest_state_of_Li_here_eV": {"r²SCAN": 1.12, "PBEsol": 1.21, "RPBE": 0.97}, "main_hops": [{"hop": 1, "between_forms": ["A", "A"], "atoms_that_move_A": [["Li", 2.26]], "Li_at_the_top": {"neighbours_A": {"Cu": [2.33, 2.33, 2.33, 2.33, 2.76, 2.76, 2.77, 2.77]}, "next_atom_beyond_those_A": 3.29, "Voronoi_volume_A3": 14.5, "Bader_charge_e": 0.85}, "top_over_its_two_ends_eV": {"r²SCAN": [0.29, 0.29]}, "top_over_the_lowest_form_eV": {"r²SCAN": 0.29}}, {"hop": 2, "between_forms": ["A", "D"], "atoms_that_move_A": [["Cu", 2.46]], "Cu_at_the_top": {"neighbours_A": {"Cu": [2.33, 2.33, 2.33, 2.34, 2.7, 2.73, 2.73, 2.74]}, "next_atom_beyond_those_A": 3.2, "Voronoi_volume_A3": 14.3, "Bader_charge_e": 0.06}, "top_over_its_two_ends_eV": {"r²SCAN": [0.77, 0.73]}, "top_over_the_lowest_form_eV": {"r²SCAN": 0.77}}], "lowest_route_in_any_direction": {"hops_in_a_repeat": 7, "repeat_A": 2.53, "highest_hop": 2, "migration_barrier_eV": {"r²SCAN": 0.77, "PBEsol": 0.78, "RPBE": 0.66}}}, {"defect": "Li as an interstitial, or on a site beside an interstitial Cu atom", "not_calculated": "The learned potential put this defect's forms, and any routes that it found, over 1 eV above another's."}], "at_the_interface": [{"defect": "Li on a site", "searched": {"PET-MAD": {"starts": 26, "forms": 10}, "r²SCAN": {"forms": 4}}, "forms": [{"form": "A", "Li": {"height_A": -1.2, "neighbours_A": {"Cu": [2.44, 2.46, 2.49, 2.54, 2.54, 2.55, 2.57, 2.61, 2.62], "Ru": [2.46]}, "next_atom_beyond_those_A": 3.14, "Voronoi_volume_A3": 12.4, "from_the_nearest_Cu_site_A": 0.04, "Bader_charge_e": 0.84}, "over_the_lowest_form_eV": {"r²SCAN": 0.0}}, {"form": "B", "Li": {"height_A": -1.14, "neighbours_A": {"Cu": [2.44, 2.46, 2.48, 2.5, 2.53, 2.62, 2.63, 2.63, 2.64], "Ru": [2.49, 2.87, 3.07]}, "next_atom_beyond_those_A": 3.41, "Voronoi_volume_A3": 12.3, "from_the_nearest_Cu_site_A": 0.05, "Bader_charge_e": 0.84}, "over_the_lowest_form_eV": {"r²SCAN": 0.07}}, {"form": "C", "Li": {"height_A": -1.1, "neighbours_A": {"Cu": [2.4, 2.42, 2.53, 2.54, 2.57, 2.59, 2.61, 2.62, 2.65], "Ru": [2.55, 2.68]}, "next_atom_beyond_those_A": 3.17, "Voronoi_volume_A3": 12.3, "from_the_nearest_Cu_site_A": 0.02, "Bader_charge_e": 0.84}, "over_the_lowest_form_eV": {"r²SCAN": 0.09}}], "lowest_form_over_the_lowest_state_of_Li_here_eV": {"r²SCAN": 0.0, "PBEsol": 0.0, "RPBE": 0.0}}, {"defect": "Li in place of Cu, with one Cu vacancy", "searched": {"PET-MAD": {"starts": 280, "forms": 256, "paths": 279}, "r²SCAN": {"forms": 22, "paths": 15, "further_tops_looked_at": 9}}, "forms": [{"form": "A", "Li": {"height_A": -1.17, "neighbours_A": {"Cu": [2.41, 2.46, 2.48, 2.48, 2.58, 2.71, 2.8, 2.84], "Ru": [2.46, 3.02, 3.02]}, "next_atom_beyond_those_A": 3.2, "Voronoi_volume_A3": 13.9, "from_the_nearest_Cu_site_A": 0.26, "Bader_charge_e": 0.84}, "emptiest_Cu_site_before_it_was_emptied": {"height_A": -1.24, "neighbours_A": {"Cu": [2.44, 2.46, 2.49, 2.51, 2.51, 2.51, 2.53, 2.59, 2.6], "Ru": [2.47]}, "next_atom_beyond_those_A": 3.17, "Voronoi_volume_A3": 12.2}, "nearest_atom_to_that_site_now_A": 2.26, "Li_to_that_A": 2.31, "over_the_lowest_form_eV": {"r²SCAN": 0.0}}, {"form": "B", "Li": {"height_A": -1.19, "neighbours_A": {"Ru": [2.44], "Cu": [2.45, 2.47, 2.51, 2.53, 2.54, 2.59, 2.68, 2.71]}, "next_atom_beyond_those_A": 3.09, "Voronoi_volume_A3": 13.7, "from_the_nearest_Cu_site_A": 0.28, "Bader_charge_e": 0.84}, "emptiest_Cu_site_before_it_was_emptied": {"height_A": -1.24, "neighbours_A": {"Cu": [2.44, 2.46, 2.49, 2.51, 2.51, 2.51, 2.53, 2.59, 2.6], "Ru": [2.47]}, "next_atom_beyond_those_A": 3.17, "Voronoi_volume_A3": 12.2}, "nearest_atom_to_that_site_now_A": 2.26, "Li_to_that_A": 2.26, "over_the_lowest_form_eV": {"r²SCAN": 0.01}}, {"form": "C", "Li": {"height_A": -1.13, "neighbours_A": {"Ru": [2.47, 2.91, 3.08], "Cu": [2.48, 2.49, 2.5, 2.51, 2.53, 2.67, 2.71, 2.76]}, "next_atom_beyond_those_A": 3.34, "Voronoi_volume_A3": 13.9, "from_the_nearest_Cu_site_A": 0.41, "Bader_charge_e": 0.84}, "emptiest_Cu_site_before_it_was_emptied": {"height_A": -1.24, "neighbours_A": {"Cu": [2.44, 2.46, 2.49, 2.51, 2.51, 2.51, 2.53, 2.59, 2.6], "Ru": [2.47]}, "next_atom_beyond_those_A": 3.17, "Voronoi_volume_A3": 12.2}, "nearest_atom_to_that_site_now_A": 2.05, "Li_to_that_A": 2.05, "over_the_lowest_form_eV": {"r²SCAN": 0.06}}, {"form": "D", "Li": {"height_A": -1.12, "neighbours_A": {"Cu": [2.43, 2.43, 2.54, 2.57, 2.58, 2.79, 2.82, 2.91], "Ru": [2.57, 2.72, 2.97]}, "next_atom_beyond_those_A": 3.18, "Voronoi_volume_A3": 14.4, "from_the_nearest_Cu_site_A": 0.25, "Bader_charge_e": 0.85}, "emptiest_Cu_site_before_it_was_emptied": {"height_A": -1.12, "neighbours_A": {"Cu": [2.41, 2.44, 2.5, 2.53, 2.55, 2.57, 2.59, 2.6, 2.63], "Ru": [2.56, 2.68]}, "next_atom_beyond_those_A": 3.18, "Voronoi_volume_A3": 12.2}, "nearest_atom_to_that_site_now_A": 2.19, "Li_to_that_A": 2.19, "over_the_lowest_form_eV": {"r²SCAN": 0.37}}, {"form": "E", "Li": {"height_A": -1.12, "neighbours_A": {"Cu": [2.42, 2.49, 2.5, 2.5, 2.52, 2.61, 2.63, 2.63, 2.66], "Ru": [2.49, 2.84, 3.02]}, "next_atom_beyond_those_A": 3.42, "Voronoi_volume_A3": 12.3, "from_the_nearest_Cu_site_A": 0.02, "Bader_charge_e": 0.84}, "emptiest_Cu_site_before_it_was_emptied": {"height_A": -1.15, "neighbours_A": {"Cu": [2.44, 2.46, 2.47, 2.48, 2.52, 2.6, 2.6, 2.61, 2.63], "Ru": [2.51, 2.84, 3.04]}, "next_atom_beyond_those_A": 3.45, "Voronoi_volume_A3": 12.2}, "nearest_atom_to_that_site_now_A": 2.23, "Li_to_that_A": 4.28, "over_the_lowest_form_eV": {"r²SCAN": 0.37}}, {"form": "F", "Li": {"height_A": -1.1, "neighbours_A": {"Cu": [2.45, 2.48, 2.51, 2.52, 2.52, 2.55, 2.69, 2.81], "Ru": [2.56, 2.77, 2.9]}, "next_atom_beyond_those_A": 3.39, "Voronoi_volume_A3": 13.6, "from_the_nearest_Cu_site_A": 0.26, "Bader_charge_e": 0.84}, "emptiest_Cu_site_before_it_was_emptied": {"height_A": -1.1, "neighbours_A": {"Cu": [2.41, 2.49, 2.53, 2.54, 2.57, 2.57, 2.57, 2.58, 2.61], "Ru": [2.56, 2.76, 2.87]}, "next_atom_beyond_those_A": 3.53, "Voronoi_volume_A3": 12.2}, "nearest_atom_to_that_site_now_A": 2.18, "Li_to_that_A": 2.35, "over_the_lowest_form_eV": {"r²SCAN": 0.51}}, {"form": "G", "Li": {"height_A": -1.11, "neighbours_A": {"Cu": [2.37, 2.52, 2.53, 2.54, 2.57, 2.59, 2.62, 2.71], "Ru": [2.57, 2.79, 2.84]}, "next_atom_beyond_those_A": 3.47, "Voronoi_volume_A3": 13.4, "from_the_nearest_Cu_site_A": 0.08, "Bader_charge_e": 0.84}, "emptiest_Cu_site_before_it_was_emptied": {"height_A": -1.1, "neighbours_A": {"Cu": [2.41, 2.49, 2.53, 2.54, 2.57, 2.57, 2.57, 2.58, 2.61], "Ru": [2.56, 2.76, 2.87]}, "next_atom_beyond_those_A": 3.53, "Voronoi_volume_A3": 12.2}, "nearest_atom_to_that_site_now_A": 2.2, "Li_to_that_A": 2.5, "over_the_lowest_form_eV": {"r²SCAN": 0.53}}], "lowest_form_over_the_lowest_state_of_Li_here_eV": {"r²SCAN": 0.78, "PBEsol": 0.88, "RPBE": 0.74}, "main_hops": [{"hop": 1, "between_forms": ["F", "G"], "atoms_that_move_A": [["Li", 2.28]], "Li_at_the_top": {"height_A": -1.1, "neighbours_A": {"Cu": [2.28, 2.36, 2.4, 2.67, 2.75], "Ru": [2.56, 2.73]}, "next_atom_beyond_those_A": 2.93, "Voronoi_volume_A3": 14.7, "Bader_charge_e": 0.85}, "top_over_its_two_ends_eV": {"r²SCAN": [0.18, 0.17]}, "top_over_the_lowest_form_eV": {"r²SCAN": 0.7}}, {"hop": 2, "between_forms": ["one that isn't listed", "one that isn't listed"], "atoms_that_move_A": [["Cu", 2.09]], "Cu_at_the_top": {"height_A": -1.07, "neighbours_A": {"Cu": [2.34, 2.4, 2.41, 2.79, 2.87, 2.92], "Ru": [2.48, 2.72]}, "next_atom_beyond_those_A": 3.0, "Voronoi_volume_A3": 14.9, "Bader_charge_e": 0.07}, "top_over_the_lowest_form_eV": {"r²SCAN": 0.81}}, {"hop": 3, "between_forms": ["one that isn't listed", "G"], "atoms_that_move_A": [["Cu", 2.0]], "Cu_at_the_top": {"height_A": -1.06, "neighbours_A": {"Cu": [2.36, 2.39, 2.46, 2.67, 2.76, 2.92], "Ru": [2.56, 2.62]}, "next_atom_beyond_those_A": 3.0, "Voronoi_volume_A3": 15.0, "Bader_charge_e": 0.07}, "top_over_the_lowest_form_eV": {"r²SCAN": 0.85}}, {"hop": 4, "between_forms": ["E", "D"], "atoms_that_move_A": [["Cu", 2.64]], "Cu_at_the_top": {"height_A": -1.08, "neighbours_A": {"Cu": [2.3, 2.34, 2.35, 2.77, 2.78, 2.84], "Ru": [2.53, 2.63]}, "next_atom_beyond_those_A": 2.91, "Voronoi_volume_A3": 14.4, "Bader_charge_e": 0.03}, "top_over_its_two_ends_eV": {"r²SCAN": [0.51, 0.52]}, "top_over_the_lowest_form_eV": {"r²SCAN": 0.89}}], "lowest_route_along_[-101]": {"hops_in_a_repeat": 32, "repeat_A": {"[-101]": 2.53, "[1-21]": 8.76}, "highest_hop": 4, "migration_barrier_eV": {"r²SCAN": 0.89, "PBEsol": 0.91, "RPBE": 0.75}}, "lowest_route_along_[1-21]": {"hops_in_a_repeat": 32, "repeat_A": {"[-101]": 2.53, "[1-21]": 8.76}, "highest_hop": 4, "migration_barrier_eV": {"r²SCAN": 0.89, "PBEsol": 0.91, "RPBE": 0.75}}}, {"defect": "Li as an interstitial, or on a site beside an interstitial Cu atom", "searched": {"PET-MAD": {"starts": 189, "forms": 54, "paths": 356}, "r²SCAN": {"forms": 12, "paths": 6, "further_tops_looked_at": 22}}, "forms": [{"form": "A", "Li": {"height_A": -1.11, "neighbours_A": {"Cu": [2.08, 2.12, 2.19]}, "next_atom_beyond_those_A": 2.42, "Voronoi_volume_A3": 10.8, "from_the_nearest_Cu_site_A": 0.87, "Bader_charge_e": 0.81}, "Cu_atom_farthest_off_a_site": {"height_A": -0.89, "neighbours_A": {"Li": [2.08], "Cu": [2.23, 2.25, 2.36, 2.64, 2.71], "Ru": [2.49, 2.59, 2.67]}, "next_atom_beyond_those_A": 3.2, "Voronoi_volume_A3": 11.4, "from_the_nearest_Cu_site_A": 1.26}, "Li_to_that_A": 2.08, "host_atoms_well_off_their_sites": 1, "over_the_lowest_form_eV": {"r²SCAN": 0.0}}, {"form": "B", "Li": {"height_A": -1.11, "neighbours_A": {"Cu": [2.08, 2.12, 2.19]}, "next_atom_beyond_those_A": 2.42, "Voronoi_volume_A3": 10.8, "from_the_nearest_Cu_site_A": 0.89, "Bader_charge_e": 0.82}, "Cu_atom_farthest_off_a_site": {"height_A": -0.9, "neighbours_A": {"Li": [2.08], "Cu": [2.23, 2.25, 2.36, 2.62, 2.74], "Ru": [2.49, 2.57, 2.7]}, "next_atom_beyond_those_A": 3.19, "Voronoi_volume_A3": 11.4, "from_the_nearest_Cu_site_A": 1.24}, "Li_to_that_A": 2.08, "host_atoms_well_off_their_sites": 1, "over_the_lowest_form_eV": {"r²SCAN": 0.0}}, {"form": "C", "Li": {"height_A": -1.05, "neighbours_A": {"Cu": [2.04, 2.09, 2.26, 2.28, 2.34], "Ru": [2.54]}, "next_atom_beyond_those_A": 2.61, "Voronoi_volume_A3": 10.5, "from_the_nearest_Cu_site_A": 1.04, "Bader_charge_e": 0.81}, "host_atoms_well_off_their_sites": 1, "over_the_lowest_form_eV": {"r²SCAN": 0.05}}, {"form": "D", "Li": {"height_A": -1.05, "neighbours_A": {"Cu": [2.04, 2.04, 2.06]}, "next_atom_beyond_those_A": 2.53, "Voronoi_volume_A3": 10.2, "from_the_nearest_Cu_site_A": 1.39, "Bader_charge_e": 0.81}, "over_the_lowest_form_eV": {"r²SCAN": 0.15}}, {"form": "E", "Li": {"height_A": -1.09, "neighbours_A": {"Cu": [2.24, 2.43, 2.51, 2.52, 2.55, 2.58, 2.6, 2.66, 2.91], "Ru": [2.49, 2.84, 2.94]}, "next_atom_beyond_those_A": 3.38, "Voronoi_volume_A3": 12.2, "from_the_nearest_Cu_site_A": 0.2, "Bader_charge_e": 0.83}, "Cu_atom_farthest_off_a_site": {"height_A": -1.09, "neighbours_A": {"Cu": [2.18, 2.19, 2.32, 2.36, 2.37, 2.69], "Ru": [2.55, 2.72]}, "next_atom_beyond_those_A": 2.73, "Voronoi_volume_A3": 11.3, "from_the_nearest_Cu_site_A": 1.27}, "Li_to_that_A": 3.38, "host_atoms_well_off_their_sites": 3, "over_the_lowest_form_eV": {"r²SCAN": 0.3}}], "lowest_form_over_the_lowest_state_of_Li_here_eV": {"r²SCAN": 1.81, "PBEsol": 1.83, "RPBE": 1.51}, "main_hops": [{"hop": 1, "between_forms": ["one that isn't listed", "E"], "atoms_that_move_A": [["Cu", 1.79], ["Cu", 1.62], ["Cu", 0.9], ["Li", 0.87]], "Li_at_the_top": {"height_A": -1.08, "neighbours_A": {"Cu": [2.16, 2.23, 2.41, 2.41, 2.42, 2.43, 2.65, 2.83], "Ru": [2.58, 2.63]}, "next_atom_beyond_those_A": 3.16, "Voronoi_volume_A3": 11.2, "Bader_charge_e": 0.82}, "top_over_the_lowest_form_eV": {"r²SCAN": 0.32}}, {"hop": 2, "between_forms": ["E", "B"], "atoms_that_move_A": [["Cu", 2.26], ["Cu", 2.05], ["Li", 1.69], ["Cu", 1.19], ["Cu", 0.99], ["Cu", 0.89], ["Cu", 0.85]], "Li_at_the_top": {"height_A": -1.08, "neighbours_A": {"Cu": [2.17, 2.24, 2.41, 2.41, 2.42, 2.42, 2.65, 2.83], "Ru": [2.59, 2.62]}, "next_atom_beyond_those_A": 3.17, "Voronoi_volume_A3": 11.2, "Bader_charge_e": 0.82}, "top_over_its_two_ends_eV": {"r²SCAN": [0.03, 0.33]}, "top_over_the_lowest_form_eV": {"r²SCAN": 0.33}}, {"hop": 3, "between_forms": ["one that isn't listed", "one that isn't listed"], "atoms_that_move_A": [["Cu", 1.93], ["Cu", 1.48], ["Cu", 0.89], ["Cu", 0.87], ["Li", 0.84]], "Li_at_the_top": {"height_A": -0.9, "neighbours_A": {"Cu": [2.03, 2.06, 2.18]}, "next_atom_beyond_those_A": 2.52, "Voronoi_volume_A3": 10.7, "Bader_charge_e": 0.81}, "top_over_the_lowest_form_eV": {"r²SCAN": 0.34}}, {"hop": 4, "between_forms": ["D", "E"], "atoms_that_move_A": [["Cu", 2.14], ["Cu", 1.41], ["Li", 1.38], ["Cu", 0.95]], "Li_at_the_top": {"height_A": -1.12, "neighbours_A": {"Cu": [2.09, 2.18, 2.3, 2.38, 2.39, 2.56], "Ru": [2.49]}, "next_atom_beyond_those_A": 2.8, "Voronoi_volume_A3": 11.0, "Bader_charge_e": 0.82}, "top_over_its_two_ends_eV": {"r²SCAN": [0.27, 0.12]}, "top_over_the_lowest_form_eV": {"r²SCAN": 0.42}}], "lowest_route_along_[-101]": {"hops_in_a_repeat": 8, "repeat_A": {"[-101]": 8.85, "[1-21]": 2.19}, "highest_hop": 4, "migration_barrier_eV": {"r²SCAN": 0.42, "PBEsol": 0.44, "RPBE": 0.36}}, "lowest_route_along_[1-21]": {"hops_in_a_repeat": 8, "repeat_A": {"[-101]": 8.85, "[1-21]": 2.19}, "highest_hop": 4, "migration_barrier_eV": {"r²SCAN": 0.42, "PBEsol": 0.44, "RPBE": 0.36}}}], "result": {"in the perfect crystal": {"carried_in_r²SCAN_by": "Li in place of Cu, with one Cu vacancy", "activation_energy_eV": {"r²SCAN": 1.89, "PBEsol": 2.0, "RPBE": 1.63}}, "along [-101]": {"carried_in_r²SCAN_by": "Li in place of Cu, with one Cu vacancy", "activation_energy_eV": {"r²SCAN": 1.66, "PBEsol": 1.79, "RPBE": 1.49}}, "along [1-21]": {"carried_in_r²SCAN_by": "Li in place of Cu, with one Cu vacancy", "activation_energy_eV": {"r²SCAN": 1.66, "PBEsol": 1.79, "RPBE": 1.49}}, "segregation_energy_eV_negative_if_bound": {"r²SCAN": -0.15, "PBEsol": -0.12, "RPBE": -0.1}, "easiest_top_over_the_lowest_state_in_the_perfect_crystal_eV": {"r²SCAN": 1.51, "PBEsol": 1.66, "RPBE": 1.39}, "easiest_direction_less_the_perfect_crystal_eV": {"r²SCAN": -0.23, "PBEsol": -0.21, "RPBE": -0.14}, "agreement": "The methods agree on the sign. In r²SCAN, PBEsol and RPBE the activation energy is lower along the interface. They span 0.09 eV, or 39% of the largest.", "with_the_segregation_energy_counted": {"about": "That difference plus the segregation energy is the change in the activation energy of the flux of Li, while it's dilute and in equilibrium with the perfect crystal. A strongly bound one soon fills its sites, and then gains less.", "easiest_direction_less_the_perfect_crystal_eV": {"r²SCAN": -0.38, "PBEsol": -0.33, "RPBE": -0.24}, "agreement": "The methods agree on the sign. In r²SCAN, PBEsol and RPBE that flux has a lower activation energy along the interface. They span 0.14 eV, or 37% of the largest."}, "log10_rates": {"about": "The common logarithm of (kT/h) exp(−E/kT), per second, with that activation energy as E. The prefactor is assumed, and entropies and correlation are left out, so it may be off by a few powers of ten.", "at_100_C": {"easiest direction": {"r²SCAN": -9.5, "PBEsol": -11.3, "RPBE": -7.2, "spread": 4.1}, "perfect crystal": {"r²SCAN": -12.6, "PBEsol": -14.1, "RPBE": -9.1, "spread": 5.0}}, "at_400_C": {"easiest direction": {"r²SCAN": 0.7, "PBEsol": -0.3, "RPBE": 2.0, "spread": 2.3}, "perfect crystal": {"r²SCAN": -1.0, "PBEsol": -1.8, "RPBE": 0.9, "spread": 2.7}}}}, "structures": {"of": "Li in place of Cu, with one Cu vacancy, at the interface, relaxed in r²SCAN", "cell_A": [[-3.7923, 15.3264, 0.0], [-11.3769, -10.9474, 0.0], [0.0, 0.0, 23.3596]], "interface_at_z_A": 11.68, "symbols": "Ru Ru Ru Ru Ru Ru Ru Ru Ru Ru Ru Ru Ru Ru Ru Ru Ru Ru Ru Ru Ru Ru Ru Ru Ru Ru Ru Ru Ru Ru Ru Ru Ru Ru Ru Ru Cu Cu Cu Cu Cu Cu Cu Cu Cu Cu Cu Cu Cu Cu Cu Cu Cu Cu Cu Cu Cu Cu Cu Cu Cu Cu Cu Cu Cu Cu Cu Cu Cu Cu Cu Cu Cu Cu Cu Ru Ru Ru Ru Ru Ru Ru Ru Ru Ru Ru Ru Ru Ru Ru Ru Ru Ru Ru Ru Ru Ru Ru Ru Ru Ru Ru Ru Ru Ru Ru Ru Ru Ru Ru Ru Ru Ru Ru Ru Ru Ru Ru Ru Ru Ru Ru Ru Ru Ru Ru Ru Ru Ru Ru Ru Ru Ru Ru Ru Ru Ru Ru Ru Ru Ru Ru Ru Ru Ru Ru Ru Ru Ru Ru Ru Ru Ru Ru Ru Ru Ru Ru Ru Ru Ru Ru Ru Ru Ru Ru Ru Ru Ru Ru Ru Ru Ru Ru Ru Ru Ru Ru Ru Ru Ru Ru Ru Cu Cu Cu Cu Cu Cu Cu Cu Cu Cu Cu Cu Cu Cu Cu Cu Cu Cu Cu Cu Cu Cu Cu Cu Cu Cu Cu Cu Cu Cu Cu Cu Cu Cu Cu Cu Cu Cu Cu Cu Cu Cu Cu Cu Cu Cu Cu Cu Cu Cu Cu Cu Cu Cu Cu Cu Cu Cu Cu Cu Cu Cu Cu Cu Cu Cu Cu Cu Cu Cu Cu Cu Cu Cu Cu Cu Cu Cu Cu Cu Cu Cu Cu Cu Cu Cu Cu Cu Cu Cu Cu Cu Cu Cu Cu Cu Cu Cu Cu Cu Cu Cu Cu Cu Cu Cu Cu Cu Cu Cu Cu Cu Cu Cu Cu Cu Cu Cu Cu Cu Cu Cu Cu Cu Cu Cu Cu Cu Cu Cu Cu Cu Cu Cu Cu Cu Cu Cu Cu Cu Cu Cu Cu Cu Cu Cu Cu Cu Cu Cu Cu Cu Cu Cu Cu Cu Cu Cu Cu Cu Cu Cu Cu Cu Cu Cu Cu Cu Cu Cu Cu Cu Cu Cu Cu Cu Cu Cu Cu Cu Cu Cu Cu Cu Cu Cu Cu Cu Cu Cu Cu Cu Cu Cu Cu Cu Cu Cu Cu Cu Cu Cu Cu Cu Cu Cu Cu Cu Cu Cu Cu Cu Cu Cu Cu Cu Cu Cu Cu Cu Cu Cu Cu Cu Cu Cu Cu Cu Cu Cu Cu Cu Li", "lowest_form_A": [[-15.15, 4.38, 19.22], [-3.14, 3.22, 19.2], [-2.56, 0.69, 19.21], [-8.22, 4.76, 19.21], [-5.67, 4.04, 19.2], [-5.11, 1.44, 19.2], [-10.78, 5.44, 19.21], [-7.6, 2.21, 19.21], [-6.98, -0.37, 19.22], [-12.61, 3.62, 19.21], [-10.09, 2.89, 19.21], [-9.49, 0.32, 19.22], [-6.3, 6.56, 19.22], [5.71, 5.42, 19.2], [6.29, 2.88, 19.21], [0.62, 6.95, 19.21], [3.18, 6.23, 19.2], [3.74, 3.63, 19.2], [-1.93, 7.63, 19.21], [1.25, 4.4, 19.21], [1.86, 1.82, 19.22], [-3.76, 5.81, 19.21], [-1.25, 5.08, 19.21], [-0.64, 2.51, 19.22], [-12.62, 13.13, 19.22], [-0.62, 11.98, 19.2], [-0.04, 9.44, 19.21], [-5.7, 13.52, 19.21], [-3.14, 12.8, 19.2], [-2.58, 10.2, 19.2], [-8.25, 14.2, 19.21], [-5.07, 10.97, 19.21], [-4.46, 8.39, 19.22], [-10.09, 12.38, 19.21], [-7.57, 11.64, 19.21], [-6.96, 9.08, 19.22], [-2.05, 1.56, 21.5], [-12.31, 1.55, 21.6], [-13.63, 3.63, 21.5], [-8.44, -0.75, 21.44], [-9.72, 1.51, 21.48], [-11.02, 3.68, 21.46], [-5.84, -0.76, 21.48], [-7.1, 1.33, 21.5], [-8.45, 3.56, 21.46], [-3.31, -0.72, 21.46], [-4.51, 1.46, 21.6], [-5.96, 3.51, 21.6], [-7.22, 5.77, 21.48], [6.8, 3.75, 21.5], [-3.46, 3.74, 21.6], [-4.78, 5.82, 21.5], [0.41, 1.44, 21.44], [-0.87, 3.7, 21.48], [-2.17, 5.87, 21.46], [3.01, 1.43, 21.48], [1.75, 3.52, 21.5], [0.4, 5.75, 21.46], [5.54, 1.46, 21.46], [4.34, 3.64, 21.6], [2.89, 5.7, 21.6], [1.63, 7.96, 21.48], [0.48, 10.32, 21.5], [-9.78, 10.31, 21.6], [-11.1, 12.38, 21.5], [-5.91, 8.01, 21.44], [-7.19, 10.26, 21.48], [-8.49, 12.44, 21.46], [-3.31, 8.0, 21.48], [-4.57, 10.09, 21.5], [-5.92, 12.32, 21.46], [-0.78, 8.03, 21.46], [-1.98, 10.21, 21.6], [-3.43, 12.26, 21.6], [-4.69, 14.53, 21.48], [-1.04, 1.07, 12.81], [-4.24, 4.38, 12.84], [-3.56, 1.82, 12.83], [-9.23, 5.83, 12.82], [-6.71, 5.07, 12.83], [-6.11, 2.51, 12.83], [-5.46, 0.01, 12.83], [-8.64, 3.27, 12.75], [-8.04, 0.7, 12.8], [-7.37, -1.82, 12.82], [-11.19, 4.05, 12.82], [-10.57, 1.47, 12.81], [-6.32, 6.55, 14.95], [-3.17, 3.26, 14.96], [-2.53, 0.72, 14.94], [-8.21, 4.72, 14.9], [-5.69, 3.99, 14.96], [-5.06, 1.45, 14.97], [-10.74, 5.46, 14.92], [-7.59, 2.18, 14.91], [-6.96, -0.37, 14.94], [-12.64, 3.63, 14.94], [-10.11, 2.91, 14.88], [-9.49, 0.35, 14.94], [-1.06, 1.07, 17.1], [-4.21, 4.36, 17.11], [-3.59, 1.8, 17.12], [-9.28, 5.81, 17.07], [-6.75, 5.09, 17.1], [-6.12, 2.54, 17.11], [-5.49, -0.02, 17.1], [-8.65, 3.27, 17.07], [-8.02, 0.72, 17.1], [-13.69, 4.73, 17.1], [-11.16, 4.0, 17.07], [-10.54, 1.45, 17.1], [7.81, 3.26, 12.82], [4.61, 6.57, 12.83], [5.28, 4.01, 12.83], [-0.37, 8.02, 12.83], [2.12, 7.25, 12.83], [2.73, 4.7, 12.83], [3.39, 2.2, 12.82], [0.19, 5.42, 12.84], [0.81, 2.88, 12.82], [1.48, 0.37, 12.81], [-2.33, 6.23, 12.84], [-1.73, 3.65, 12.83], [2.53, 8.74, 14.94], [5.68, 5.45, 14.96], [6.32, 2.91, 14.95], [0.64, 6.91, 14.92], [3.16, 6.18, 14.96], [3.79, 3.64, 14.96], [-1.9, 7.66, 14.93], [1.26, 4.36, 14.94], [1.89, 1.81, 14.94], [-3.8, 5.82, 14.94], [-1.27, 5.09, 14.92], [-0.64, 2.54, 14.94], [7.79, 3.26, 17.1], [4.64, 6.55, 17.11], [5.26, 3.99, 17.12], [-0.43, 8.01, 17.08], [2.1, 7.28, 17.1], [2.73, 4.73, 17.12], [3.36, 2.17, 17.1], [0.2, 5.46, 17.08], [0.83, 2.91, 17.1], [-4.84, 6.92, 17.1], [-2.31, 6.19, 17.08], [-1.69, 3.63, 17.1], [1.49, 9.83, 12.81], [-1.71, 13.14, 12.82], [-1.03, 10.59, 12.83], [-6.7, 14.58, 12.84], [-4.2, 13.82, 12.83], [-3.59, 11.26, 12.83], [-2.93, 8.76, 12.82], [-6.13, 11.99, 12.84], [-5.51, 9.45, 12.81], [-4.84, 6.94, 12.82], [-8.66, 12.8, 12.84], [-8.05, 10.22, 12.83], [-3.79, 15.3, 14.94], [-0.64, 12.03, 14.96], [-0.0, 9.48, 14.94], [-5.69, 13.48, 14.92], [-3.16, 12.75, 14.96], [-2.53, 10.21, 14.96], [-8.22, 14.22, 14.92], [-5.06, 10.93, 14.94], [-4.42, 8.38, 14.94], [-10.12, 12.39, 14.94], [-7.6, 11.66, 14.92], [-6.96, 9.1, 14.94], [1.47, 9.83, 17.1], [-1.68, 13.12, 17.11], [-1.06, 10.56, 17.11], [-6.75, 14.57, 17.08], [-4.22, 13.85, 17.1], [-3.59, 11.3, 17.12], [-2.96, 8.74, 17.1], [-6.12, 12.03, 17.08], [-5.49, 9.48, 17.1], [-11.17, 13.49, 17.1], [-8.64, 12.76, 17.08], [-8.01, 10.2, 17.1], [-0.84, 0.69, 0.18], [-10.98, 0.72, 0.23], [-12.25, 2.94, 0.24], [-7.18, -1.46, 0.18], [-8.46, 0.69, 0.18], [-9.74, 2.9, 0.2], [-10.95, 5.1, 0.2], [-5.9, 0.7, 0.23], [-7.21, 2.85, 0.24], [-8.44, 5.05, 0.2], [-3.34, 0.69, 0.24], [-4.65, 2.89, 0.29], [-5.93, 5.07, 0.23], [-14.76, 4.34, 2.27], [-9.72, -0.05, 2.27], [-10.99, 2.15, 2.28], [-12.24, 4.36, 2.28], [-7.2, -0.03, 2.27], [-8.48, 2.14, 2.28], [-9.72, 4.34, 2.27], [-4.66, -0.03, 2.28], [-5.94, 2.15, 2.31], [-7.19, 4.33, 2.29], [-2.11, -0.05, 2.27], [-3.39, 2.14, 2.3], [-4.66, 4.35, 2.31], [-10.99, 3.6, 4.34], [-5.94, -0.77, 4.34], [-7.22, 1.41, 4.36], [-8.47, 3.6, 4.35], [-3.41, -0.78, 4.33], [-4.68, 1.41, 4.36], [-5.94, 3.6, 4.37], [-7.19, 5.79, 4.34], [-2.14, 1.4, 4.34], [-12.26, 1.41, 4.36], [-13.51, 3.61, 4.35], [-8.47, -0.78, 4.35], [-9.74, 1.4, 4.35], [-9.74, 2.85, 6.41], [-11.01, 5.06, 6.39], [-5.97, 0.68, 6.42], [-7.22, 2.87, 6.44], [-8.46, 5.06, 6.39], [-3.43, 0.66, 6.4], [-4.68, 2.86, 6.43], [-5.94, 5.05, 6.44], [-0.88, 0.66, 6.42], [-11.01, 0.64, 6.41], [-12.25, 2.86, 6.42], [-7.21, -1.5, 6.42], [-8.49, 0.67, 6.43], [-8.5, 2.15, 8.52], [-9.74, 4.33, 8.4], [-4.74, -0.06, 8.45], [-5.98, 2.15, 8.5], [-7.25, 4.32, 8.51], [-2.18, -0.07, 8.46], [-3.45, 2.1, 8.49], [-4.7, 4.29, 8.51], [-14.77, 4.32, 8.51], [-9.76, -0.11, 8.49], [-10.98, 2.08, 8.47], [-12.24, 4.29, 8.48], [-7.24, -0.05, 8.52], [-12.19, 1.33, 10.58], [-9.61, 1.24, 10.54], [-13.49, 3.52, 10.57], [-6.0, -0.92, 10.55], [-3.56, -0.83, 10.45], [-7.19, 1.46, 10.56], [-4.77, 1.38, 10.59], [-7.4, 5.79, 10.55], [-2.23, 1.39, 10.56], [-6.03, 3.66, 10.58], [-8.45, -0.86, 10.59], [8.01, 2.88, 0.18], [-2.13, 2.91, 0.22], [-3.41, 5.13, 0.24], [1.67, 0.72, 0.18], [0.38, 2.88, 0.18], [-0.89, 5.09, 0.19], [-2.1, 7.29, 0.2], [2.95, 2.89, 0.22], [1.63, 5.04, 0.23], [0.41, 7.24, 0.19], [5.51, 2.88, 0.24], [4.2, 5.08, 0.28], [2.92, 7.26, 0.22], [-5.92, 6.53, 2.27], [-0.87, 2.14, 2.26], [-2.14, 4.34, 2.28], [-3.4, 6.55, 2.28], [1.65, 2.16, 2.26], [0.37, 4.33, 2.27], [-0.87, 6.53, 2.27], [4.2, 2.16, 2.28], [2.91, 4.34, 2.3], [1.66, 6.52, 2.28], [6.73, 2.13, 2.28], [5.46, 4.34, 2.3], [4.19, 6.54, 2.3], [-2.15, 5.79, 4.34], [2.91, 1.42, 4.34], [1.64, 3.6, 4.34], [0.38, 5.78, 4.33], [5.44, 1.41, 4.34], [4.17, 3.6, 4.35], [2.91, 5.79, 4.35], [1.66, 7.98, 4.34], [6.71, 3.59, 4.34], [-3.41, 3.6, 4.36], [-4.67, 5.8, 4.36], [0.39, 1.41, 4.34], [-0.89, 3.59, 4.34], [-0.9, 5.04, 6.38], [-2.18, 7.24, 6.39], [2.88, 2.88, 6.41], [1.63, 5.06, 6.4], [0.37, 7.24, 6.38], [5.42, 2.86, 6.4], [4.16, 5.05, 6.42], [2.92, 7.25, 6.41], [7.96, 2.86, 6.42], [-2.16, 2.83, 6.41], [-3.42, 5.04, 6.42], [1.65, 0.68, 6.42], [0.37, 2.85, 6.41], [0.37, 4.32, 8.44], [-0.93, 6.49, 8.4], [4.11, 2.13, 8.46], [2.89, 4.34, 8.48], [1.65, 6.53, 8.44], [6.66, 2.13, 8.46], [5.4, 4.3, 8.48], [4.18, 6.5, 8.49], [-5.98, 6.49, 8.52], [-0.9, 2.09, 8.49], [-2.16, 4.25, 8.44], [-3.45, 6.47, 8.47], [1.62, 2.13, 8.51], [1.53, 8.04, 10.53], [-3.4, 3.51, 10.58], [-0.77, 3.57, 10.52], [-4.74, 5.69, 10.58], [2.84, 1.28, 10.55], [-2.14, 5.62, 10.45], [5.28, 1.39, 10.45], [1.68, 3.65, 10.56], [4.09, 3.58, 10.58], [0.38, 5.86, 10.42], [6.63, 3.58, 10.56], [2.89, 5.86, 10.57], [0.38, 1.39, 10.6], [1.68, 9.45, 0.18], [-8.45, 9.48, 0.22], [-9.73, 11.7, 0.24], [-4.65, 7.29, 0.18], [-5.94, 9.45, 0.18], [-7.21, 11.66, 0.19], [-8.42, 13.86, 0.2], [-3.37, 9.46, 0.22], [-4.68, 11.61, 0.23], [-5.91, 13.81, 0.19], [-0.81, 9.45, 0.24], [-2.12, 11.65, 0.28], [-3.4, 13.82, 0.22], [-12.24, 13.1, 2.27], [-7.19, 8.71, 2.26], [-8.46, 10.91, 2.28], [-9.72, 13.12, 2.28], [-4.67, 8.73, 2.27], [-5.95, 10.9, 2.27], [-7.19, 13.1, 2.26], [-2.13, 8.72, 2.28], [-3.41, 10.91, 2.3], [-4.66, 13.09, 2.28], [0.41, 8.7, 2.28], [-0.87, 10.9, 2.3], [-2.13, 13.11, 2.3], [-8.47, 12.36, 4.33], [-3.42, 7.99, 4.34], [-4.69, 10.17, 4.34], [-5.94, 12.36, 4.33], [-0.88, 7.98, 4.34], [-2.15, 10.17, 4.36], [-3.41, 12.36, 4.35], [-4.66, 14.54, 4.34], [0.38, 10.15, 4.35], [-9.73, 10.17, 4.35], [-10.99, 12.37, 4.35], [-5.94, 7.98, 4.34], [-7.21, 10.16, 4.33], [-7.21, 11.61, 6.38], [-8.48, 13.82, 6.39], [-3.44, 9.44, 6.42], [-4.68, 11.63, 6.4], [-5.94, 13.81, 6.38], [-0.91, 9.42, 6.41], [-2.15, 11.62, 6.42], [-3.39, 13.82, 6.41], [1.64, 9.41, 6.42], [-8.48, 9.41, 6.4], [-9.73, 11.62, 6.4], [-4.7, 7.24, 6.43], [-5.96, 9.43, 6.41], [-5.94, 10.9, 8.45], [-7.22, 13.07, 8.4], [-2.23, 8.69, 8.46], [-3.43, 10.91, 8.48], [-4.65, 13.11, 8.44], [0.33, 8.68, 8.46], [-0.92, 10.86, 8.49], [-2.12, 13.07, 8.5], [-12.26, 13.06, 8.5], [-7.23, 8.67, 8.49], [-8.46, 10.84, 8.44], [-9.74, 13.06, 8.47], [-4.72, 8.7, 8.51], [-4.77, 14.64, 10.53], [-9.68, 10.09, 10.58], [-7.07, 10.14, 10.53], [-10.98, 12.27, 10.57], [-3.52, 7.83, 10.56], [-8.4, 12.21, 10.45], [-1.07, 7.9, 10.46], [-4.63, 10.21, 10.55], [-2.23, 10.12, 10.59], [-5.9, 12.45, 10.43], [0.28, 10.11, 10.56], [-3.39, 12.43, 10.57], [-5.98, 7.93, 10.6], [-10.66, 3.41, 10.51]], "top_of_the_easiest_route_A": [[-15.15, 4.38, 19.22], [-3.14, 3.22, 19.2], [-2.56, 0.69, 19.21], [-8.22, 4.76, 19.21], [-5.67, 4.04, 19.2], [-5.11, 1.44, 19.2], [-10.78, 5.44, 19.21], [-7.6, 2.21, 19.21], [-6.98, -0.37, 19.22], [-12.61, 3.62, 19.21], [-10.09, 2.89, 19.21], [-9.49, 0.32, 19.22], [-6.3, 6.56, 19.22], [5.71, 5.42, 19.2], [6.29, 2.88, 19.21], [0.62, 6.95, 19.21], [3.18, 6.23, 19.2], [3.74, 3.63, 19.2], [-1.93, 7.63, 19.21], [1.25, 4.4, 19.21], [1.86, 1.82, 19.22], [-3.76, 5.81, 19.21], [-1.25, 5.08, 19.21], [-0.64, 2.51, 19.22], [-12.62, 13.13, 19.22], [-0.62, 11.98, 19.2], [-0.04, 9.44, 19.21], [-5.7, 13.52, 19.21], [-3.14, 12.8, 19.2], [-2.58, 10.2, 19.2], [-8.25, 14.2, 19.21], [-5.07, 10.97, 19.21], [-4.46, 8.39, 19.22], [-10.09, 12.38, 19.21], [-7.57, 11.64, 19.21], [-6.96, 9.08, 19.22], [-2.05, 1.56, 21.5], [-12.31, 1.55, 21.6], [-13.63, 3.63, 21.5], [-8.44, -0.75, 21.44], [-9.72, 1.51, 21.48], [-11.02, 3.68, 21.46], [-5.84, -0.76, 21.48], [-7.1, 1.33, 21.5], [-8.45, 3.56, 21.46], [-3.31, -0.72, 21.46], [-4.51, 1.46, 21.6], [-5.96, 3.51, 21.6], [-7.22, 5.77, 21.48], [6.8, 3.75, 21.5], [-3.46, 3.74, 21.6], [-4.78, 5.82, 21.5], [0.41, 1.44, 21.44], [-0.87, 3.7, 21.48], [-2.17, 5.87, 21.46], [3.01, 1.43, 21.48], [1.75, 3.52, 21.5], [0.4, 5.75, 21.46], [5.54, 1.46, 21.46], [4.34, 3.64, 21.6], [2.89, 5.7, 21.6], [1.63, 7.96, 21.48], [0.48, 10.32, 21.5], [-9.78, 10.31, 21.6], [-11.1, 12.38, 21.5], [-5.91, 8.01, 21.44], [-7.19, 10.26, 21.48], [-8.49, 12.44, 21.46], [-3.31, 8.0, 21.48], [-4.57, 10.09, 21.5], [-5.92, 12.32, 21.46], [-0.78, 8.03, 21.46], [-1.98, 10.21, 21.6], [-3.43, 12.26, 21.6], [-4.69, 14.53, 21.48], [-1.04, 1.08, 12.82], [-4.25, 4.38, 12.82], [-3.57, 1.83, 12.83], [-9.24, 5.83, 12.84], [-6.75, 5.07, 12.8], [-6.12, 2.51, 12.82], [-5.47, 0.01, 12.83], [-8.67, 3.24, 12.83], [-8.04, 0.7, 12.82], [-7.38, -1.81, 12.82], [-11.2, 4.05, 12.84], [-10.58, 1.46, 12.83], [-6.33, 6.55, 14.93], [-3.18, 3.27, 14.96], [-2.54, 0.73, 14.95], [-8.22, 4.73, 14.92], [-5.7, 4.0, 14.94], [-5.07, 1.46, 14.96], [-10.75, 5.47, 14.93], [-7.59, 2.17, 14.93], [-6.96, -0.37, 14.94], [-12.65, 3.63, 14.94], [-10.13, 2.9, 14.92], [-9.5, 0.35, 14.94], [-1.06, 1.08, 17.1], [-4.22, 4.37, 17.11], [-3.59, 1.8, 17.12], [-9.28, 5.82, 17.08], [-6.75, 5.1, 17.09], [-6.12, 2.55, 17.11], [-5.49, -0.01, 17.1], [-8.65, 3.28, 17.08], [-8.02, 0.72, 17.1], [-13.7, 4.73, 17.1], [-11.17, 4.0, 17.08], [-10.54, 1.44, 17.1], [7.79, 3.28, 12.81], [4.6, 6.57, 12.84], [5.3, 4.01, 12.81], [-0.39, 8.02, 12.84], [2.11, 7.25, 12.83], [2.73, 4.7, 12.83], [3.39, 2.2, 12.82], [0.18, 5.43, 12.84], [0.81, 2.89, 12.81], [1.47, 0.37, 12.82], [-2.35, 6.24, 12.83], [-1.73, 3.66, 12.83], [2.52, 8.74, 14.94], [5.68, 5.46, 14.94], [6.31, 2.91, 14.94], [0.63, 6.92, 14.92], [3.16, 6.18, 14.96], [3.79, 3.64, 14.94], [-1.91, 7.66, 14.92], [1.26, 4.36, 14.93], [1.89, 1.82, 14.94], [-3.8, 5.82, 14.94], [-1.28, 5.1, 14.92], [-0.65, 2.54, 14.94], [7.78, 3.26, 17.1], [4.64, 6.55, 17.11], [5.26, 3.99, 17.11], [-0.43, 8.01, 17.08], [2.1, 7.28, 17.1], [2.73, 4.74, 17.11], [3.36, 2.18, 17.1], [0.2, 5.46, 17.08], [0.83, 2.91, 17.1], [-4.85, 6.92, 17.1], [-2.32, 6.19, 17.08], [-1.69, 3.64, 17.1], [1.49, 9.83, 12.82], [-1.72, 13.13, 12.83], [-1.04, 10.58, 12.83], [-6.7, 14.61, 12.84], [-4.21, 13.82, 12.83], [-3.6, 11.26, 12.83], [-2.95, 8.77, 12.82], [-6.14, 12.01, 12.85], [-5.52, 9.46, 12.82], [-4.86, 6.94, 12.8], [-8.67, 12.81, 12.81], [-8.04, 10.24, 12.81], [-3.8, 15.31, 14.94], [-0.65, 12.03, 14.96], [-0.01, 9.48, 14.94], [-5.69, 13.49, 14.92], [-3.16, 12.75, 14.96], [-2.54, 10.21, 14.96], [-8.22, 14.23, 14.92], [-5.07, 10.93, 14.94], [-4.44, 8.39, 14.93], [-10.12, 12.4, 14.94], [-7.6, 11.67, 14.94], [-6.97, 9.11, 14.95], [1.46, 9.83, 17.1], [-1.68, 13.12, 17.12], [-1.07, 10.56, 17.12], [-6.75, 14.58, 17.08], [-4.22, 13.86, 17.1], [-3.6, 11.3, 17.12], [-2.96, 8.74, 17.1], [-6.12, 12.04, 17.08], [-5.49, 9.48, 17.1], [-11.17, 13.49, 17.1], [-8.64, 12.76, 17.08], [-8.01, 10.2, 17.1], [-0.83, 0.68, 0.18], [-10.96, 0.71, 0.22], [-12.24, 2.93, 0.24], [-7.16, -1.48, 0.18], [-8.45, 0.68, 0.18], [-9.72, 2.89, 0.2], [-10.94, 5.09, 0.2], [-5.88, 0.69, 0.22], [-7.2, 2.84, 0.23], [-8.42, 5.04, 0.19], [-3.32, 0.68, 0.24], [-4.64, 2.88, 0.28], [-5.91, 5.06, 0.22], [-14.74, 4.32, 2.27], [-9.69, -0.07, 2.27], [-10.96, 2.14, 2.28], [-12.22, 4.35, 2.28], [-7.16, -0.05, 2.27], [-8.44, 2.12, 2.27], [-9.69, 4.32, 2.26], [-4.62, -0.05, 2.28], [-5.9, 2.13, 2.3], [-7.16, 4.31, 2.27], [-2.09, -0.07, 2.28], [-3.36, 2.13, 2.3], [-4.63, 4.33, 2.3], [-10.95, 3.58, 4.33], [-5.89, -0.8, 4.36], [-7.17, 1.38, 4.35], [-8.42, 3.56, 4.32], [-3.36, -0.81, 4.34], [-4.63, 1.38, 4.35], [-5.89, 3.57, 4.35], [-7.15, 5.75, 4.32], [-2.1, 1.37, 4.34], [-12.21, 1.38, 4.36], [-13.47, 3.58, 4.35], [-8.41, -0.81, 4.35], [-9.69, 1.37, 4.34], [-9.68, 2.82, 6.39], [-10.96, 5.02, 6.39], [-5.9, 0.65, 6.42], [-7.15, 2.83, 6.4], [-8.41, 5.0, 6.36], [-3.38, 0.63, 6.41], [-4.62, 2.83, 6.42], [-5.86, 5.02, 6.4], [-0.84, 0.62, 6.42], [-10.95, 0.62, 6.41], [-12.2, 2.82, 6.41], [-7.13, -1.55, 6.44], [-8.42, 0.63, 6.43], [-8.4, 2.11, 8.47], [-9.68, 4.27, 8.41], [-4.67, -0.12, 8.47], [-5.89, 2.12, 8.49], [-7.11, 4.32, 8.43], [-2.15, -0.13, 8.46], [-3.39, 2.06, 8.48], [-4.59, 4.27, 8.49], [-14.73, 4.28, 8.5], [-9.68, -0.11, 8.5], [-10.93, 2.04, 8.45], [-12.2, 4.26, 8.47], [-7.16, -0.09, 8.52], [-12.17, 1.31, 10.58], [-9.54, 1.37, 10.54], [-13.47, 3.5, 10.57], [-5.96, -0.97, 10.56], [-10.87, 3.41, 10.47], [-3.53, -1.01, 10.47], [-7.1, 1.43, 10.56], [-4.69, 1.28, 10.58], [-8.33, 3.74, 10.45], [-2.21, 1.32, 10.56], [-5.86, 3.65, 10.56], [-8.42, -0.81, 10.6], [8.02, 2.87, 0.18], [-2.12, 2.9, 0.22], [-3.39, 5.12, 0.24], [1.69, 0.71, 0.18], [0.4, 2.87, 0.18], [-0.87, 5.08, 0.19], [-2.09, 7.28, 0.19], [2.97, 2.88, 0.23], [1.65, 5.03, 0.24], [0.43, 7.23, 0.19], [5.52, 2.87, 0.24], [4.21, 5.07, 0.28], [2.94, 7.25, 0.23], [-5.89, 6.52, 2.26], [-0.84, 2.12, 2.27], [-2.11, 4.33, 2.28], [-3.36, 6.54, 2.27], [1.68, 2.14, 2.27], [0.4, 4.31, 2.27], [-0.84, 6.51, 2.26], [4.22, 2.14, 2.28], [2.94, 4.32, 2.3], [1.69, 6.5, 2.28], [6.76, 2.12, 2.27], [5.48, 4.32, 2.3], [4.22, 6.52, 2.31], [-2.1, 5.77, 4.33], [2.95, 1.4, 4.34], [1.67, 3.57, 4.35], [0.43, 5.76, 4.33], [5.48, 1.38, 4.33], [4.21, 3.58, 4.36], [2.96, 5.76, 4.36], [1.71, 7.95, 4.33], [6.75, 3.56, 4.34], [-3.36, 3.57, 4.35], [-4.62, 5.77, 4.34], [0.42, 1.38, 4.34], [-0.85, 3.56, 4.33], [-0.83, 5.01, 6.38], [-2.1, 7.22, 6.38], [2.93, 2.84, 6.41], [1.7, 5.03, 6.4], [0.44, 7.21, 6.37], [5.47, 2.82, 6.4], [4.23, 5.01, 6.44], [2.98, 7.22, 6.41], [8.03, 2.79, 6.38], [-2.1, 2.8, 6.41], [-3.35, 5.02, 6.4], [1.69, 0.64, 6.42], [0.41, 2.82, 6.42], [0.44, 4.28, 8.45], [-0.84, 6.46, 8.39], [4.17, 2.1, 8.45], [2.97, 4.3, 8.5], [1.71, 6.51, 8.43], [6.71, 2.06, 8.41], [5.52, 4.21, 8.56], [4.23, 6.46, 8.48], [-5.85, 6.46, 8.49], [-0.86, 2.05, 8.5], [-2.08, 4.22, 8.45], [-3.34, 6.44, 8.46], [1.67, 2.1, 8.5], [1.6, 8.06, 10.52], [-3.32, 3.48, 10.58], [-0.71, 3.52, 10.53], [-4.59, 5.69, 10.56], [2.86, 1.25, 10.55], [-2.01, 5.6, 10.46], [5.28, 1.3, 10.45], [1.74, 3.6, 10.56], [4.16, 3.48, 10.58], [0.46, 5.83, 10.42], [7.36, 4.65, 10.6], [2.89, 5.84, 10.57], [0.41, 1.36, 10.6], [1.7, 9.44, 0.18], [-8.44, 9.47, 0.23], [-9.71, 11.69, 0.24], [-4.63, 7.28, 0.18], [-5.92, 9.44, 0.18], [-7.19, 11.65, 0.2], [-8.41, 13.85, 0.2], [-3.35, 9.45, 0.22], [-4.67, 11.6, 0.24], [-5.89, 13.8, 0.2], [-0.79, 9.44, 0.23], [-2.11, 11.64, 0.28], [-3.38, 13.81, 0.23], [-12.2, 13.08, 2.27], [-7.17, 8.69, 2.26], [-8.44, 10.9, 2.29], [-9.68, 13.1, 2.28], [-4.64, 8.71, 2.26], [-5.92, 10.88, 2.27], [-7.16, 13.08, 2.27], [-2.09, 8.71, 2.27], [-3.38, 10.89, 2.3], [-4.63, 13.07, 2.28], [0.45, 8.69, 2.27], [-0.83, 10.89, 2.3], [-2.1, 13.09, 2.3], [-8.42, 12.33, 4.35], [-3.37, 7.97, 4.33], [-4.64, 10.15, 4.34], [-5.9, 12.32, 4.34], [-0.83, 7.96, 4.32], [-2.1, 10.15, 4.35], [-3.37, 12.33, 4.36], [-4.62, 14.52, 4.34], [0.44, 10.13, 4.34], [-9.68, 10.14, 4.36], [-10.94, 12.34, 4.36], [-5.89, 7.95, 4.33], [-7.17, 10.13, 4.34], [-7.16, 11.55, 6.41], [-8.42, 13.77, 6.41], [-3.37, 9.41, 6.4], [-4.64, 11.58, 6.42], [-5.9, 13.77, 6.4], [-0.84, 9.4, 6.39], [-2.1, 11.59, 6.42], [-3.35, 13.78, 6.41], [1.71, 9.39, 6.41], [-8.42, 9.35, 6.41], [-9.67, 11.58, 6.43], [-4.61, 7.22, 6.4], [-5.88, 9.39, 6.4], [-5.92, 10.8, 8.52], [-7.16, 12.96, 8.44], [-2.13, 8.67, 8.43], [-3.39, 10.87, 8.49], [-4.6, 13.06, 8.44], [0.42, 8.68, 8.43], [-0.86, 10.84, 8.48], [-2.08, 13.03, 8.49], [-12.18, 13.05, 8.5], [-7.1, 8.56, 8.41], [-8.42, 10.71, 8.48], [-9.64, 12.97, 8.53], [-4.6, 8.66, 8.49], [-4.71, 14.6, 10.52], [-9.87, 10.06, 10.58], [-10.96, 12.27, 10.58], [-3.33, 7.79, 10.54], [-8.15, 11.85, 10.56], [-0.92, 7.9, 10.42], [-4.6, 10.18, 10.57], [-2.17, 10.08, 10.57], [-5.76, 12.38, 10.45], [0.35, 10.14, 10.55], [-3.32, 12.39, 10.57], [-5.73, 7.95, 10.58], [-7.38, 6.16, 10.56]]}, "run_times": ["search for forms and paths on the learned potential PET-MAD, 8 runs (107 to 417 atoms): 3 to 1,121 s each on 8 vCPUs (AMD EPYC, Intel Xeon).", "search for forms and paths on the learned potential PET-MAD, 2 runs (416 to 418 atoms): 3,345 to 4,997 s each on 60 vCPUs (AMD EPYC, Intel Xeon).", "force constants on the learned potential PET-MAD, from which DFT's optimiser starts, 27 runs (416 to 418 atoms): 66 to 297 s each on 32 vCPUs (AMD EPYC, Intel Xeon).", "r²SCAN relaxations of forms, paths and saddles in the DFT code, 34 runs (416 to 418 atoms): 15 to 308 s each on one H100.", "search for forms and paths on the learned potential PET-MAD, 15 runs (416 to 418 atoms): 3 to 513 s each on 32 vCPUs (AMD EPYC, Intel Xeon).", "r²SCAN single point, with a search for lower electronic states, in the DFT code, 31 runs (107 to 418 atoms): 32 to 313 s each on one H100.", "PBEsol stresses of the perfect crystal, for its lattice, in the DFT code (1 atoms): 4 s on 16 vCPUs (AMD EPYC).", "PBEsol single point, with a search for lower electronic states, in the DFT code, 9 runs (416 to 418 atoms): 76 to 87 s each on one H100.", "RPBE stresses of the perfect crystal, for its lattice, in the DFT code (1 atoms): 5 s on 16 vCPUs (AMD EPYC).", "RPBE single point, with a search for lower electronic states, in the DFT code, 9 runs (416 to 418 atoms): 84 to 100 s each on one H100.", "r²SCAN relaxations of forms, paths and saddles in the DFT code, 10 runs (107 to 108 atoms): 175 to 416 s each on 8 vCPUs (AMD EPYC 9755).", "PBEsol single point, with a search for lower electronic states, in the DFT code, 5 runs (107 to 108 atoms): 311 to 696 s each on 8 vCPUs (AMD EPYC, AMD EPYC 9755).", "RPBE single point, with a search for lower electronic states, in the DFT code, 5 runs (107 to 108 atoms): 339 to 701 s each on 8 vCPUs (AMD EPYC, AMD EPYC 9755).", "r²SCAN single point, with a search for lower electronic states, in the DFT code (108 atoms): 371 s on 16 vCPUs (AMD EPYC)."]}